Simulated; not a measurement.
{"formula": "SrLaAl", "space_group": "P6_3/mmc", "property": "relaxed structure and formation energy", "method": {"name": "r²SCAN", "program": "dft", "known_error": "On alloys and other crystals with few anions or none in our tests, it missed measured formation enthalpies by 0.05 eV per atom and volumes by 1.5% on average. Its competing phases and elements may have used any of our builds. Put on one zero, their energies agreed within 0.13 meV per atom in nine of ten, but about one magnetic run in fifty ended in another state."}, "notes": ["A learned potential took the relaxation's first steps, and DFT finished it. No distortion of lower symmetry was looked for, except any that an order of spins or orbitals brings, so the crystal may be unstable against one.", "The hull is built from a list of measured and predicted phases of these elements, in the same method. Most of those were relaxed by a learned potential and then loosely by DFT, which in a few left the potential's cell as it was.", "The formation energy is relative to fcc Sr (ferromagnetic in r²SCAN, unlike the real metal; the moments lower that metal by about 8 meV per Sr atom), double hcp La and fcc Al.", "Our list of phases has no other structure of this formula, so none was compared."], "caution": "Some of these results are doubtful; see the notes after them.", "values": {"formation_energy_eV_per_atom": -0.239, "energy_above_hull_meV_per_atom": 72, "cohesive_energy_eV_per_atom": 3.34, "band_gap_eV": 0.0, "states_at_fermi_level_per_eV_per_atom": 0.23, "unenhanced_sommerfeld_coefficient_mJ_per_K2_per_mol_of_atoms": 0.53, "density_g_per_cm3": 4.28, "volume_Å3_per_atom": 32.76, "magnetic_order": "none", "dimensions_of_bonding": 3, "is_polar": false, "nearest_neighbours_Å": {"La–Al": 3.22, "Sr–Sr": 3.64}, "neighbours": {"Sr": "2 Sr at 3.64 Å, 6 La at 3.70 Å and 6 Al at 3.70 Å", "La": "5 Al (3 at 3.22 and 2 at 3.64 Å) and 6 Sr at 3.70 Å", "Al": "5 La (3 at 3.22 and 2 at 3.64 Å) and 6 Sr at 3.70 Å"}, "lowest_mixture_of_other_formulas": [{"formula": "LaAl", "space_group": "Cmcm", "share_of_atoms": 0.667, "formation_energy_eV_per_atom": -0.466, "structure_is_from": "the Materials Project"}, {"formula": "Sr", "share_of_atoms": 0.333}], "energy_above_that_mixture_meV_per_atom": 72}, "structure": {"cell": {"a": 5.583, "c": 7.282}, "sites": [["Sr", "2a", 0, 0, 0], ["La", "2c", "1/3", "2/3", 0.25], ["Al", "2d", "1/3", "2/3", 0.75]], "relaxed_in": "r²SCAN", "before_relaxation": {"source": "a calculated one from the Alexandria database", "space_group": "P6_3/mmc", "cell": {"a": 5.584, "c": 7.23}, "sites": [["Sr", "2a", 0, 0, 0], ["La", "2c", "1/3", "2/3", 0.25], ["Al", "2d", "1/3", "2/3", 0.75]]}}, "notes_on_the_results": {"notes": ["The states at the Fermi level are averaged over about 0.1 eV. Its bands overlap so little that this average may be what gives it most of them, so they and the Sommerfeld coefficient are only rough.", "No lower state came from starting with parallel spins.", "It has no gap, as the valence and conduction bands overlap, by at least 0.18 eV."]}, "run_times": {"relaxation_and_ground_state": ["The learned potential PET-MAD, first guess at the structure, which DFT may not use (6 atoms): 10 s on 4 vCPUs (AMD EPYC).", "r²SCAN single point, 5 runs (6 atoms): from 15 s (245 k-points, light settings) to 25 s (567 k-points) on 4 vCPUs (Intel Xeon), summing to 95 s.", "r²SCAN relaxation (6 atoms, 294 k-points, 5 steps): 37 s on 4 vCPUs (Intel Xeon).", "r²SCAN single point with band energies, 2 runs (6 atoms, 294 k-points): 12 s (bands at 30 k-points) and 28 s (bands at 109 k-points) on 4 vCPUs (Intel Xeon).", "r²SCAN single point with band energies (6 atoms, 294 k-points, bands at 297 k-points): 7 s on 16 vCPUs (Intel Xeon).", "Together these used 14 vCPU-minutes."]}}